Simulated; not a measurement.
{"formula": "CaMg14MnO16", "space_group": "Pmmm", "property": "relaxed structure and formation energy", "method": {"name": "r²SCAN+U (U = 1.7 eV on Mn)", "program": "dft", "known_error": "On oxides and halides with a U in our tests, it missed measured formation enthalpies by 0.03 eV per atom and volumes by 1% on average. Its competing phases and elements may have used any of our builds. Put on one zero, their energies agreed within 0.13 meV per atom in nine of ten, but about one magnetic run in fifty ended in another state."}, "notes": ["A learned potential took the relaxation's first steps, and DFT finished it. No distortion of lower symmetry was looked for, except any that an order of spins or orbitals brings, so the crystal may be unstable against one.", "The hull is built from a list of measured and predicted phases of these elements, in the same method. Most of those were relaxed by a learned potential and then loosely by DFT, which in a few left the potential's cell as it was.", "The energies of the metals with a U, and of O₂, F₂ and Cl₂, each have a shift that is fitted to measured formation enthalpies.", "A label such as Mg1 counts that element's sites, in the structure's order.", "The formation energy is relative to fcc Ca, hcp Mg, Mn's fitted energy and O₂'s fitted energy.", "In our tests on oxides of divalent Mn or Ni, the gap in r²SCAN with a U was mostly too narrow, by up to 1.8 eV.", "r²SCAN+U can choose the wrong magnetic order, or give one to a crystal that really has none."], "values": {"formation_energy_eV_per_atom": -2.948, "energy_above_hull_meV_per_atom": 47, "band_gap_eV": 2.8, "density_g_per_cm3": 3.68, "volume_Å3_per_atom": 9.76, "magnetic_order": "antiferromagnetic", "kind_of_order_is_decided_in_this_method": true, "net_moment_μB_per_formula_unit": 0.0, "dimensions_of_bonding": 3, "is_polar": false, "nearest_neighbours_Å": {"Mg–O": 2.01, "Mn–O": 2.07, "Ca–O": 2.14}, "neighbours": {"Ca": "6 O (2 at 2.14, 2 at 2.20 and 2 at 2.25 Å) [CaO₆ octahedron]", "Mg1 and Mg2": "6 O at 2.01 to 2.14 Å [MgO₆ octahedron]", "Mg3, Mg4, Mg5, Mg6 and Mg7": "6 O at 2.08 to 2.18 Å [MgO₆ octahedron]", "Mn": "6 O (2 at 2.07, 2 at 2.14 and 2 at 2.22 Å) [MnO₆ octahedron]", "O1": "2 Ca at 2.14 Å and 4 Mg (2 at 2.17 and 2 at 2.18 Å)", "O2": "4 Mg (2 at 2.10 and 2 at 2.16 Å) and 2 Mn at 2.14 Å", "O3, O4, O8 and O9": "6 Mg at 2.08 to 2.14 Å", "O5": "5 Mg (1 at 2.01, 2 at 2.14 and 2 at 2.16 Å) and 1 Ca at 2.25 Å", "O6": "5 Mg (1 at 2.04, 2 at 2.11 and 2 at 2.14 Å) and 1 Mn at 2.22 Å", "O7": "1 Mn at 2.07 Å, 4 Mg (2 at 2.14 and 2 at 2.17 Å) and 1 Ca at 2.20 Å"}, "shortest_distances_of_other_pairs_Å": {"Mg–Mg": 2.97, "Mg–Mn": 3.0, "Ca–Mg": 3.05}, "lowest_mixture_of_other_formulas": [{"formula": "MgO", "space_group": "Fm-3m", "share_of_atoms": 0.875, "formation_energy_eV_per_atom": -3.047, "structure_is_from": "the Materials Project"}, {"formula": "CaO", "space_group": "Fm-3m", "share_of_atoms": 0.062, "formation_energy_eV_per_atom": -3.293, "structure_is_from": "the Materials Project"}, {"formula": "MnO", "space_group": "Fm-3m", "share_of_atoms": 0.062, "formation_energy_eV_per_atom": -1.97, "structure_is_from": "the Materials Project"}], "energy_above_that_mixture_meV_per_atom": 47}, "structure": {"cell": {"a": 4.288, "b": 8.53, "c": 8.538}, "sites": [["Ca", "1a", 0, 0, 0], ["Mg", "1e", 0, 0.5, 0], ["Mg", "1g", 0, 0.5, 0.5], ["Mg", "2o", 0.5, 0.2559, 0], ["Mg", "2p", 0.5, 0.2528, 0.5], ["Mg", "2s", 0.5, 0, 0.2541], ["Mg", "2t", 0.5, 0.5, 0.2506], ["Mg", "4u", 0, 0.2547, 0.2525], ["Mn", "1c", 0, 0, 0.5], ["O", "1b", 0.5, 0, 0], ["O", "1d", 0.5, 0, 0.5], ["O", "1f", 0.5, 0.5, 0], ["O", "1h", 0.5, 0.5, 0.5], ["O", "2m", 0, 0.2641, 0], ["O", "2n", 0, 0.2604, 0.5], ["O", "2q", 0, 0, 0.2575], ["O", "2r", 0, 0.5, 0.2512], ["O", "4v", 0.5, 0.2498, 0.2504]], "relaxed_in": "r²SCAN+U (U = 1.7 eV on Mn)", "before_relaxation": {"source": "a calculated one from the Materials Project", "space_group": "Pmmm", "cell": {"a": 4.34, "b": 8.628, "c": 8.64}, "sites": [["Ca", "1a", 0, 0, 0], ["Mg", "1e", 0, 0.5, 0], ["Mg", "1g", 0, 0.5, 0.5], ["Mg", "2o", 0.5, 0.2558, 0], ["Mg", "2p", 0.5, 0.2524, 0.5], ["Mg", "2s", 0.5, 0, 0.2539], ["Mg", "2t", 0.5, 0.5, 0.2506], ["Mg", "4u", 0, 0.2544, 0.2525], ["Mn", "1c", 0, 0, 0.5], ["O", "1b", 0.5, 0, 0], ["O", "1d", 0.5, 0, 0.5], ["O", "1f", 0.5, 0.5, 0], ["O", "1h", 0.5, 0.5, 0.5], ["O", "2m", 0, 0.2639, 0], ["O", "2n", 0, 0.26, 0.5], ["O", "2q", 0, 0, 0.2571], ["O", "2r", 0, 0.5, 0.2513], ["O", "4v", 0.5, 0.2495, 0.2503]]}}, "notes_on_the_results": {"notes": ["Through its 6 O, Ca shares edges with 12 Mg, and corners with 2 Ca (Ca–O–Ca 180°), 2 Mg and 2 Mn. Through its 6 O, each Mg shares edges with 0 to 2 Ca, 8 to 12 Mg and 0 to 2 Mn, and corners with 0 to 2 Ca, 4 to 6 Mg (Mg–O–Mg 176 to 180°) and 0 to 2 Mn. Through its 6 O, Mn shares edges with 12 Mg, and corners with 2 Ca, 2 Mg and 2 Mn (Mn–O–Mn 180°).", "Another structure of this formula, one from the Materials Project in space group P4/mmm, lies 3 meV per atom below the crystal, which counts as a tie, and has nearly the same volume.", "Occupations of the d shells' natural orbitals, out of 1 for each spin, with U = 1.7 eV on Mn: Mn, majority 1.00 × 3, 0.99 × 2 and minority 0.12, 0.10, 0.04 × 3.", "Whether the band gap is direct is left open, since the calculated cell, of 64 atoms, is nearly 32 copies of a smaller one, whose bands it folds together."]}, "run_times": {"relaxation_and_ground_state": ["The learned potential PET-OMat, first guess at the structure, which DFT may not use (32 atoms): 11 s on 4 vCPUs (AMD EPYC).", "r²SCAN+U single point, 2 runs (32 atoms, 32 k-points, spin-polarised): 21 s (light settings) and 26 s on 4 vCPUs (AMD EPYC).", "r²SCAN+U single point, 10 runs (spin-polarised): from 11 s (32 atoms, 54 k-points, light settings) to 27 s (64 atoms, 72 k-points) on 16 vCPUs (AMD EPYC), summing to 2.6 min.", "r²SCAN+U relaxation (32 atoms, 32 k-points, spin-polarised, 5 steps): 26 s on 16 vCPUs (AMD EPYC).", "r²SCAN+U single point with band energies, 2 runs (64 atoms, 72 k-points, spin-polarised): 79 s (bands at 47 k-points) and 80 s (bands at 40 k-points) on 16 vCPUs (AMD EPYC).", "Together these used 95 vCPU-minutes."]}}